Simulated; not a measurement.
{"formula": "RaBi2F12", "space_group": "P1", "property": "refractive index and optical absorption", "method": {"name": "r²SCAN by independent particles, moved to HSE06's gap, without excitons, local fields, phonons or spin–orbit coupling", "program": "dft", "known_error": "In our tests on 54 crystals with direct gaps over 1.2 eV, it missed the refractive index measured below the gap by 3% on average, while Abbe numbers were about a quarter too high, and absorption near the edge was often only half the measured."}, "notes": ["Local fields would lower the index and the absorption most for light polarised perpendicular to its layers. In our tests on four layered semiconductors, that index less the one within the layers was 0.2 to 0.6 too high, so a large birefringence may be half the real one, and a small one many times too small or of the wrong sign. If p, d or f levels of Bi form a band edge, spin–orbit coupling mixes them, which can brighten a weak or forbidden transition, though not one that parity forbids, and can shrink the spread between polarisations.", "The onsets rest on HSE06's gap, which is too narrow in such halides, and leave out excitons, which lower a real edge and so take back part of that error. In our tests on five, that gap lay from 1.5 eV under the measured edge of absorption to 0.3 above it.", "The remaining notes are on the crystal's structure and ground state.", "Nearly all the compounds of Ra from which the hull is built are copies of like elements' compounds, so a missing competing phase is likelier than usual.", "The gap of a halide in r²SCAN is typically 25 to 35% too narrow, by our tests."], "caution": "The crystal's structure or ground state is in some doubt; see the notes after the results.", "values": {"refractive_index_at_long_wavelengths": 1.55, "electronic_permittivity": 2.4, "refractive_index_at_589_nm": 1.57, "refractive_index_at_589_nm_by_polarisation": {"at 27° from c": 1.55, "at 52° from b": 1.57, "at 46° from a": 1.58}, "birefringence_at_long_wavelengths": 0.024, "birefringence_at_589_nm": 0.026, "abbe_number": 39, "onset_of_direct_absorption_at_1_per_μm_eV": 4.87, "onset_above_band_gap_eV": 0.2, "onset_of_direct_absorption_at_10_per_μm_eV": 5.29, "direct_absorption_at_589_nm_per_μm": 0, "efficiency_of_an_ideal_solar_cell_0.5_μm_thick_by_direct_absorption_percent": 0.0}, "structure": {"cell": {"a": 5.374, "b": 6.29, "c": 9.32, "alpha": 69.79, "beta": 73.78, "gamma": 59.83}, "sites": [["Ra", "1a", 0, 0, 0], ["Bi", "1a", 0.2754, 0.3112, 0.2568], ["Bi", "1a", 0.354, 0.5298, 0.6461], ["F", "1a", 0.0647, 0.1697, 0.4382], ["F", "1a", 0.1884, 0.6338, 0.2996], ["F", "1a", 0.1904, 0.3516, 0.8487], ["F", "1a", 0.2929, 0.7787, 0.7599], ["F", "1a", 0.407, 0.2628, 0.5553], ["F", "1a", 0.3691, 0.0455, 0.1445], ["F", "1a", 0.4694, 0.4564, 0.0496], ["F", "1a", 0.5545, 0.6791, 0.4592], ["F", "1a", 0.6901, 0.101, 0.2944], ["F", "1a", 0.7316, 0.2943, 0.7376], ["F", "1a", 0.919, 0.5302, 0.1463], ["F", "1a", 0.9492, 0.7476, 0.6018]], "relaxed_in": "r²SCAN", "starting_structure": "a guess, made by putting other elements into another crystal's structure, with its cell estimated from like compounds, by learned potentials and a fit to DFT's volumes"}, "ground_state": {"method": "r²SCAN", "program": "dft", "energy_above_hull_meV_per_atom": 0, "magnetic_order": "none"}, "notes_on_the_results": {"notes": ["Every transition is moved up by 1.45 eV, which makes the least direct gap 4.71 eV, as in HSE06. The band gap in HSE06 is 4.68 eV, and without phonons nothing is absorbed between the two.", "The transition across r²SCAN's least direct gap, at Γ, is weak: its Kane energy 2|p|²/m is 0.03 eV, as a mean over polarisations. No transition at that point up to 3.0 eV higher has a mean Kane energy of 1 eV.", "Some polarisation reaches 1 per μm at 4.84 eV, and at 4.93 eV all of them do, a spread of 0.09 eV. The first polarisation lies at 36° from b and the last at 28° from c, 79° apart.", "Up to 12 eV, the mean ε₂, smoothed by 0.1 eV, has peaks of 1.6 at 6.2 eV and 7.4 at 8.6 eV.", "The remaining notes are on the crystal's structure and ground state.", "The crystal's relaxation moved far from the starting structure."]}, "run_times": {"this_property": ["HSE06 single point with band energies (15 atoms, 24 k-points, bands at 4 k-points): 27 s on 16 vCPUs (Intel Xeon).", "r²SCAN single point with independent-particle optics (15 atoms, 80 k-points, 57 empty bands, k·p interpolation between the k-points): 17 min on 4 vCPUs (Intel Xeon).", "r²SCAN single point with independent-particle optics (15 atoms, 80 k-points, 1 k-point for the optics, 31 empty bands): 30 s on 16 vCPUs (Intel Xeon).", "Together these used 84 vCPU-minutes."]}}